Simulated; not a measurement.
{"formula": "Li10N3Br", "space_group": "P-6m2", "property": "surface energy and band edges", "of": {"face": "(0 0 0 1)", "terminations": ["LiBr (out of Li3Br), with Li7N3 at 1.92 Å beneath it as cut", "2 Li (out of Li3Br), with Li7N3 at 1.92 Å beneath it as cut"]}, "method": {"name": "r²SCAN on a slab", "program": "dft"}, "notes": ["The cut shares one plane's atoms unevenly between the two sides, and a face that ends in a whole plane can have very different values.", "The slab's two sides differ, so its energy and stress are their means, and any pair of numbers is in the order of the terminations.", "The slab is bare and stoichiometric. A learned potential (PET-OMat) chose its cut.", "The remaining notes are on the crystal's structure and ground state.", "The gap in r²SCAN is typically 20 to 30% too narrow, by our tests."], "caution": "Some of these results are doubtful; see the notes after them.", "structure": {"cell": {"a": 7.363, "c": 3.846}, "sites": [["Li", "1a", 0, 0, 0], ["Li", "3j", 0.1653, 0.8347, 0], ["Li", "3j", 0.5547, 0.4453, 0], ["Li", "3k", 0.8415, 0.1585, 0.5], ["N", "3j", 0.8419, 0.1581, 0], ["Br", "1d", "1/3", "2/3", 0.5]], "relaxed_in": "r²SCAN", "starting_structure": "a calculated one from the Materials Project", "slab": {"atoms": 70, "thickness_A": 19.2, "surface_cell": {"a": 7.36, "b": 7.36, "gamma": 120.0}}}, "values": {"mean_surface_energy_J_per_m2": null, "ionisation_energy_eV": null, "electron_affinity_eV": null}, "ground_state": {"method": "r²SCAN", "program": "dft", "energy_above_hull_meV_per_atom": 0, "magnetic_order": "none"}, "notes_on_the_results": {"notes": ["Those differ slightly, which adds to the error of any difference between the runs, and can by itself fail a check.", "As cut, the slab has an electric field inside, from a polar cut or from charge that passes between its sides, and it wasn't relaxed. Another termination of this face needn't have one. Such a field tilts a slab's levels, and makes its energy depend on its thickness. So its figures are unreliable, and none is given as a value.", "The cut breaks 6.4 Li–Br (2.88 Å) and 6.4 Li–N (1.92 Å) bonds per nm², besides 6.4 Li–Br (3.42 Å) contacts, for the two new faces together."], "on_the_method": {"known_error": "None applies, since it gives no value."}}, "run_times": {"this_property": ["The learned potential PET-OMat, first guess at the structure, which DFT may not use (14 atoms): 9 s on 4 vCPUs (Intel Xeon).", "The learned potential PET-OMat, screening and relaxations of candidate slabs, 6 runs (at most 128 atoms): from 87 s (1 face) to 6.9 min (10 faces) on 16 vCPUs, summing to 17 min.", "r²SCAN single point (42 atoms, 18 k-points, cell with vacuum): 95 s on 4 vCPUs (Intel Xeon).", "r²SCAN single point (42 atoms, 120 k-points, cell with vacuum): 66 s on 16 vCPUs (AMD EPYC).", "r²SCAN single point, 8 runs: from 6 s (14 atoms, 63 k-points) to 25 s (28 atoms, 48 k-points) on 4 vCPUs (Intel Xeon), summing to 1.9 min.", "r²SCAN single point, 26 runs: from 7 s (14 atoms, 1,088 k-points) to 4.5 min (168 atoms, 35 k-points, cell with vacuum) on 16 vCPUs, summing to 27 min.", "r²SCAN single point with band energies (14 atoms, 54 k-points, bands at 1 k-point): 6 s on 4 vCPUs (Intel Xeon).", "HSE06 single point (14 atoms, 54 k-points): 8 s on 16 vCPUs (AMD EPYC).", "Together these used 12 vCPU-hours.", "These runs were for 10 cuts of its faces together."]}}